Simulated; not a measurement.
{"formula": "Rb8CmO6", "space_group": "P-1", "property": "refractive index and optical absorption", "method": {"name": "r²SCAN+rVV10 by independent particles, moved to HSE06's gap, without excitons, local fields, phonons or spin–orbit coupling", "program": "dft", "known_error": "We have no test on magnets, and in our tests on 54 other crystals with direct gaps over 1.2 eV, it missed the refractive index measured below the gap by 3% on average."}, "notes": ["Spin–orbit coupling, which is left out, narrows the band gap by an estimated 0.10 eV, and may move the onsets by as much.", "The onsets share the error of HSE06's gap. We have no test on such magnets, and in our tests on four magnetic dioxides of actinides HSE06 missed the measured gap by 0.3 eV on average.", "Coordinates of k are in the reciprocal axes of the conventional cell.", "The remaining notes are on the crystal's structure and ground state.", "Nearly all the compounds of Cm from which the hull is built are copies of like elements' compounds, so a missing competing phase is likelier than usual.", "A partly filled 5f shell has several states in r²SCAN, and a calculation can end in one that is up to 0.1 eV per atom above the lowest, with another gap and another ranking of the magnetic orders. An order of the 5f electrons can distort a crystal far more here than it really does: in our tests it strained a cubic one by 3.5%.", "The ground state's moments on curium are the spins alone, without the orbital moments that spin–orbit coupling brings. The real moments on curium, and their order, may be quite different, or they may vanish.", "r²SCAN puts the filled 5f levels of curium too high and the empty ones too low, so the real gap may be much wider than r²SCAN's, as it was by 1.5 to 2 eV in our tests of three dioxides.", "With spin–orbit coupling a gap in r²SCAN+rVV10 is usually too narrow, so it needn't be nearer the real one than the gap without.", "r²SCAN+rVV10 can choose the wrong magnetic order, or give one to a crystal that really has none."], "caution": "Some of these results are doubtful; see the notes after them.", "values": {"refractive_index_at_long_wavelengths": 1.91, "electronic_permittivity": 3.65, "refractive_index_at_589_nm": 1.97, "refractive_index_at_589_nm_by_polarisation": {"at 46° from b": 1.89, "at 58° from b": 1.94, "at 27° from a": 2.08}, "birefringence_at_long_wavelengths": 0.15, "birefringence_at_589_nm": 0.184, "abbe_number": null, "onset_of_direct_absorption_at_1_per_μm_eV": 1.77, "onset_above_band_gap_eV": 0.07, "onset_of_direct_absorption_at_10_per_μm_eV": 3.48, "direct_absorption_at_589_nm_per_μm": 0.012, "efficiency_of_an_ideal_solar_cell_0.5_μm_thick_by_direct_absorption_percent": 19.5}, "structure": {"cell": {"a": 7.049, "b": 7.172, "c": 8.497, "alpha": 65.26, "beta": 66.01, "gamma": 60.7}, "sites": [["Rb", "2i", 0.0875, 0.7611, 0.6646], ["Rb", "2i", 0.2515, 0.5144, 0.3437], ["Rb", "2i", 0.3269, 0.3569, 0.9933], ["Rb", "2i", 0.4809, 0.0961, 0.6814], ["Cm", "1a", 0, 0, 0], ["O", "2i", 0.0662, 0.3398, 0.8063], ["O", "2i", 0.209, 0.9386, 0.1577], ["O", "2i", 0.3293, 0.7879, 0.8057]], "relaxed_in": "r²SCAN+rVV10", "starting_structure": "a guess, made by putting other elements into another crystal's structure, with its cell estimated from like compounds, by learned potentials and a fit to DFT's volumes"}, "ground_state": {"method": "r²SCAN+rVV10", "program": "dft", "energy_above_hull_meV_per_atom": 66, "magnetic_order": "ferromagnetic", "kind_of_order_is_decided_in_this_method": false}, "notes_on_the_results": {"notes": ["Every transition is moved up by 1.08 eV, which makes the least direct gap 1.77 eV, as in HSE06. The band gap in HSE06 is 1.69 eV, and without phonons nothing is absorbed between the two.", "The transition across r²SCAN+rVV10's least direct gap, at a point near k = (0.27, 0.14, 0.27), is weak: its Kane energy 2|p|²/m is 0.03 eV, as a mean over polarisations. The first transition at that point whose mean Kane energy is 1 eV or more lies 2.72 eV higher.", "The polarisations' onsets lie close together: their spread, from where one reaches 1 per μm to where all do, is 0.08 eV.", "Up to 9 eV, the mean ε₂, smoothed by 0.1 eV, has 6 peaks, of which the lowest in energy and the most prominent are 0.61 at 1.9 eV, 2.2 at 4.2 eV, 5.2 at 4.6 eV and 2.4 at 6.9 eV.", "Light of 589 nm lies above the direct gap, so the index there is the real part of a complex one, which we haven't tested and which can change fast with the wavelength. The mean index rises by 0.0777 from 656 to 486 nm, for an Abbe number of 12.5, which doesn't count, since the crystal absorbs at or near those wavelengths.", "Sunlight (AM1.5G) offers 22.7 mA/cm² above the band gap of 1.69 eV, of which a film 500 nm thick on a mirror, with no reflection at its front, absorbs 15.3 by direct transitions. With only the radiative loss of a perfect absorber with that gap, a film's efficiency would be 19.5%. That is as uncertain as the absorption near the edge.", "The shift exceeds the gap that it corrects, so the strength of the absorption near the edge is uncertain. Where that absorption is strong, the index is uncertain too, even at long wavelengths. In a magnet one shift for all transitions is crude, and those within an ion's own shell, which colour many such crystals, are missing. If p, d or f levels of Cm form a band edge, spin–orbit coupling mixes them, which can brighten a weak or forbidden transition, though not one that parity forbids. r²SCAN+rVV10 misplaces the f levels of Cm, so the transitions from or to them are unreliable.", "The remaining notes are on the crystal's structure and ground state.", "The crystal's relaxation began in space group R-3 with 15 atoms in the primitive cell, and didn't keep that symmetry.", "The crystal's strongest bonds, judged by their lengths, formed layers before its relaxation, and now form a three-dimensional network.", "The magnetic order is undecided, since the lowest states are too close to rank with confidence. The spins lie 7.0 Å or more apart and hardly couple, so they would be paramagnetic at all but the lowest temperatures."]}, "run_times": {"this_property": ["HSE06 single point with band energies, 2 runs (15 atoms, 3×3×3 k-mesh, bands at 10 k-points, spin-polarised): 6.5 to 9.4 min each on 16 vCPUs (Intel Xeon).", "PBEsol+U single point, 2 runs (15 atoms, 8 k-points, spin-polarised): 13 to 14 s each on 4 vCPUs (Intel Xeon).", "PBEsol+U search for the lowest filling of the orbitals (15 atoms, 8 k-points, spin-polarised, light settings): 10 s on 4 vCPUs (Intel Xeon).", "r²SCAN+rVV10 single point with independent-particle optics, 2 runs (15 atoms, 144 k-points, spin-polarised): 85 s (1 k-point for the optics, 34 empty bands) and 19 min (74 empty bands, k·p interpolation between the k-points) on 16 vCPUs (Intel Xeon).", "Together these used 9.6 vCPU-hours."]}}